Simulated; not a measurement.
{"formula": "Na2Ta3S8", "space_group": "C2/m", "property": "relaxed structure and formation energy", "method": {"name": "r²SCAN", "program": "dft", "known_error": "On compounds other than oxides and halides in our tests, it missed measured formation enthalpies by 0.06 eV per atom and volumes by 1.6% on average. Its competing phases and elements may have used any of our builds. Put on one zero, their energies agreed within 0.13 meV per atom in nine of ten, but about one magnetic run in fifty ended in another state."}, "notes": ["A learned potential took the relaxation's first steps, and DFT finished it. No distortion of lower symmetry was looked for, except any that an order of spins or orbitals brings, so the crystal may be unstable against one.", "The values with spin–orbit coupling rest on a further run, with no atom moved. All the others leave it out.", "The hull is built from a list of measured and predicted phases of these elements, in the same method. Most of those were relaxed by a learned potential and then loosely by DFT, which in a few left the potential's cell as it was.", "In our tests the cohesive energies of 22 transition metals missed by 0.4 eV per atom on average, and a compound carries its elements' errors in proportion.", "The states at the Fermi level are averaged over about 0.1 eV.", "A label such as Ta1 counts that element's sites, in the structure's order.", "The formation energy is relative to bcc Na, bcc Ta and orthorhombic S₈.", "Our list of phases has no other structure of this formula, so none was compared."], "structure": {"cell": {"a": 14.253, "b": 7.063, "c": 6.125, "beta": 107.56}, "sites": [["Na", "4i", 0.2563, 0, 0.8389], ["Ta", "2a", 0, 0, 0], ["Ta", "4h", 0, 0.2697, 0.5], ["S", "4i", 0.1032, 0, 0.3989], ["S", "4i", 0.39, 0, 0.5656], ["S", "8j", 0.102, 0.2402, 0.8971]], "relaxed_in": "r²SCAN", "before_relaxation": {"source": "a calculated one from the Alexandria database", "space_group": "C2/m", "cell": {"a": 14.396, "b": 7.08, "c": 6.143, "beta": 107.01}, "sites": [["Na", "4i", 0.2564, 0, 0.8402], ["Ta", "2a", 0, 0, 0], ["Ta", "4h", 0, 0.2678, 0.5], ["S", "4i", 0.1029, 0, 0.3975], ["S", "4i", 0.3909, 0, 0.5669], ["S", "8j", 0.1016, 0.2404, 0.8953]]}}, "values": {"formation_energy_eV_per_atom": -1.199, "energy_above_hull_meV_per_atom": 29, "cohesive_energy_eV_per_atom": 5.02, "band_gap_eV": 0.0, "states_at_fermi_level_per_eV_per_atom": 0.18, "unenhanced_sommerfeld_coefficient_mJ_per_K2_per_mol_of_atoms": 0.43, "density_g_per_cm3": 4.78, "volume_Å3_per_atom": 22.61, "magnetic_order": "none", "formation_energy_with_spin_orbit_eV_per_atom": -1.196, "band_gap_with_spin_orbit_eV": 0.0, "states_at_fermi_level_with_spin_orbit_per_eV_per_atom": 0.19, "dimensions_of_bonding": 3, "is_polar": false, "nearest_neighbours_Å": {"Ta–S": 2.38, "Na–S": 2.84}, "neighbours": {"Na": "6 S at 2.84 to 2.91 Å [NaS₆ trigonal prism]", "Ta1": "6 S at 2.44 Å [TaS₆ octahedron]", "Ta2": "6 S (2 at 2.38, 2 at 2.44 and 2 at 2.59 Å) [TaS₆ octahedron, angles 85 to 97°]", "S1": "3 Ta (1 at 2.44 and 2 at 2.59 Å) and 1 Na at 2.91 Å", "S2": "2 Ta at 2.38 Å (86° apart) and 1 Na at 2.89 Å", "S3": "2 Ta at 2.44 Å (95° apart) and 2 Na at 2.84 and 2.88 Å"}, "shortest_distances_of_other_pairs_Å": {"Ta–Ta": 3.25}, "lowest_mixture_of_other_formulas": [{"formula": "NaTaS3", "space_group": "R-3", "share_of_atoms": 0.641, "formation_energy_eV_per_atom": -1.23, "structure_is_from": "our own calculations"}, {"formula": "NaTa3S6", "space_group": "P6_3/mcm", "share_of_atoms": 0.256, "formation_energy_eV_per_atom": -1.336, "structure_is_from": "our own calculations"}, {"formula": "TaS3", "space_group": "C2/m", "share_of_atoms": 0.103, "formation_energy_eV_per_atom": -0.946}], "energy_above_that_mixture_meV_per_atom": 29}, "notes_on_the_results": {"notes": ["Through its 6 S, Na shares edges with 2 Na and 3 Ta, and corners with 7 Ta. Through its 6 S, Ta1 shares edges with 2 Na and 4 Ta, and corners with 6 Na. Through its 6 S, Ta2 shares edges with 2 Na and 4 Ta, and corners with 4 Na.", "The relaxed crystal is itself among the listed phases, one from Alexandria.", "No lower state came from starting with parallel spins. The first, coarse run had moments, which died in the relaxation."]}, "run_times": {"relaxation_and_ground_state": ["The learned potential PET-MAD, first guess at the structure, which DFT may not use (13 atoms): 18 s on 4 vCPUs (Intel Xeon).", "r²SCAN single point, 2 runs (13 atoms): 13 s (120 k-points, light settings) and 16 s (32 k-points, spin-polarised) on 4 vCPUs (Intel Xeon).", "r²SCAN single point, 3 runs (13 atoms): from 11 s (120 k-points, spin-polarised, light settings) to 15 s (336 k-points) on 16 vCPUs, summing to 38 s.", "r²SCAN relaxation, 2 runs (13 atoms, 147 k-points, spin-polarised, 6 steps): 24 to 33 s each on 16 vCPUs (Intel Xeon).", "r²SCAN single point with band energies (13 atoms, 160 k-points, bands at 229 k-points): 41 s on 16 vCPUs (Intel Xeon).", "r²SCAN single point with density of states (13 atoms, 64 k-points, 512-point k-mesh for the density of states): 13 s on 16 vCPUs (Intel Xeon).", "r²SCAN+SOC single point with density of states (13 atoms, 64 k-points, 512-point k-mesh for the density of states): 34 s on 16 vCPUs (Intel Xeon).", "Together these used 52 vCPU-minutes."]}}